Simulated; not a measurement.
{"formula": "OsSi", "space_group": "Pm-3m", "property": "band gap", "method": {"name": "HSE06, without phonons or spin–orbit coupling, but for the values that name the coupling", "program": "dft", "known_error": "In our tests HSE06 closed several narrow gaps, of up to 0.3 eV, and an optical one of 0.75 eV. A zero can also be false where the real crystal has a lower symmetry."}, "notes": ["The remaining notes are on the crystal's structure and ground state.", "A real form can lie above another if it is made at high pressure or temperature. DFT can also misrank two forms, as r²SCAN puts rutile above anatase, and hcp Co above bcc."], "caution": "The crystal's structure or ground state is in some doubt; see the notes after the results.", "values": {"band_gap_eV": 0.0, "band_gap_with_spin_orbit_eV": 0.0}, "measured": ["Measured on OsSi (cubic, P213): band gap 0.34 eV."], "structure": {"cell": {"a": 2.936}, "sites": [["Os", "1a", 0, 0, 0], ["Si", "1b", 0.5, 0.5, 0.5]], "relaxed_in": "r²SCAN", "starting_structure": "a calculated one from the Materials Project"}, "ground_state": {"method": "r²SCAN", "program": "dft", "energy_above_hull_meV_per_atom": 27, "band_gap_eV": 0.0, "band_gap_with_spin_orbit_eV": 0.0, "magnetic_order": "none"}, "notes_on_the_results": {"notes": ["When HSE06 is made self-consistent with spin–orbit coupling, there is still no gap.", "The remaining notes are on the crystal's structure and ground state.", "The crystal lies 27 meV per atom above another structure of this formula, a measured one (COD 1527671) in space group P2_13."]}, "run_times": {"this_property": ["HSE06 single point with band energies (2 atoms, 9×9×9 k-mesh, bands at 5 k-points): 33 s on 16 vCPUs (AMD EPYC).", "r²SCAN+SOC single point with band energies (2 atoms, 11×11×11 k-mesh, with a search for the band edges over many further k-points): 6 s on 4 vCPUs (AMD EPYC).", "HSE06+SOC single point with band energies (2 atoms, 9×9×9 k-mesh, bands at 4 k-points): 79 s on 16 vCPUs (AMD EPYC).", "Together these used 30 vCPU-minutes."]}}